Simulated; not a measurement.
{"formula": "InSbSe4", "space_group": "P2/m", "property": "lattice thermal conductivity", "of": {"temperature_K": 300}, "method": {"name": "the phonons' Boltzmann equation with three-phonon, four-phonon and isotope scattering but none by electrons, and wave-like tunnelling between branches, on forces from r²SCAN+rVV10", "program": "The DFT code, phono3py 4.13 and FourPhonon 1.3, with our own scripts for the force constants", "known_error": "In our test on six metals, against the lattice's part in published calculations that have the electrons' scattering, three came within 15% and three were about 2 to 4 times too high, and four carbides and nitrides that we checked for their high values were 4 to 9 times too high."}, "notes": ["The crystal is taken as perfectly ordered, and any mixing of its elements on one kind of site, as in a solid solution, would usually lower the conductivity, and greatly if their masses differ widely.", "The conductivity is a mean over directions, for the perfect lattice as it is at 0 K, whether or not that survives to this temperature.", "The force constants were fitted to the forces in 244 randomly displaced supercells, without the long-range forces of Born charges, which need a gap.", "Across weak bonds the value is the least sure: in three layered crystals, other random supercells moved it by 11 to 24%, and the ratio of the best direction to the worst by up to 37%.", "The strongest bonds set the cubic forces' share, which says little of a loosely held atom.", "The carriers' medians are weighted by the heat that each mode carries, and that of the free path needn't be the product of the other two. These medians follow whichever modes still carry the heat, so more scattering can raise them.", "The carriers' speed along a direction is only its part that way, and the figures that name no direction are of the mean.", "Branches are counted from the lowest at each wavevector.", "The phonons' mesh has 2,057 wavevectors, and a listed mode's share of the heat is that of all its equivalent wavevectors together. The modes nearest Γ also stand for the longer waves that the mesh misses, so their shares, and those of the lowest frequencies, depend on the mesh.", "Tunnelling between branches is in the conductivity, and is left out of the shares of the heat and of the medians.", "The grains' walls are taken to scatter every phonon. The values by axis within one grain have the bulk crystal's tunnelling.", "An element's sites are numbered in the order in which the structure lists them.", "The heat capacity and the diffusivity too are the vibrations' alone.", "The supercells' electrons are smeared by 0.2 eV, which weakens any anomaly that comes from the Fermi surface.", "Wavevectors q are in the reciprocal axes of the conventional cell.", "The values leave out spin–orbit coupling."], "structure": {"cell": {"a": 6.118, "b": 3.83, "c": 6.658, "beta": 90.67}, "sites": [["In", "1a", 0, 0, 0], ["Sb", "1f", 0, 0.5, 0.5], ["Se", "2m", 0.2609, 0, 0.6635], ["Se", "2n", 0.2572, 0.5, 0.1775]], "relaxed_in": "r²SCAN+rVV10", "starting_structure": "a calculated one from the Alexandria database"}, "values": {"conductivity_W_per_m_K": 4.4, "conductivity_by_axis_W_per_m_K": {"a": 0.99, "b": 6.5, "c": 5.7}, "isotopically_pure_conductivity_W_per_m_K": 4.4, "conductivity_in_100_nm_grains_W_per_m_K": 3.1, "conductivity_by_axis_within_one_100_nm_grain_W_per_m_K": {"a": 0.56, "b": 4.7, "c": 3.9}, "frequency_below_which_heat_is_carried_in_100_nm_grains_cm-1": {"50%": 57, "90%": 111}, "percent_of_heat_by_the_lowest_three_branches_in_100_nm_grains": 56, "lattice_thermal_diffusivity_mm2_per_s": 2.9, "isochoric_heat_capacity_MJ_per_m3_K": 1.53, "heat_carriers": {"median_free_path_nm": 26, "median_speed_km_per_s": 2.1, "median_lifetime_ps": 11, "percent_of_heat_capacity_that_carries_half_the_heat": 2.6}, "heat_carriers_along_the_best_direction": {"median_speed_km_per_s": 1.9, "median_lifetime_ps": 8.9, "percent_of_heat_capacity_that_carries_half_the_heat": 1.9}, "heat_carriers_along_the_worst_direction": {"median_speed_km_per_s": 1.1, "median_lifetime_ps": 43, "percent_of_heat_capacity_that_carries_half_the_heat": 0.17}, "frequency_below_which_heat_is_carried_cm-1": {"50%": 45, "90%": 99}, "percent_of_heat_by_frequency_cm-1": {"0 to 20": 15, "20 to 40": 28, "40 to 60": 21, "60 to 80": 15, "80 to 100": 11, "100 to 120": 4, "120 to 140": 2, "over 140": 4}, "percent_of_heat_by_branch": {"1": 13, "2": 21, "3": 32, "4": 17, "5": 9, "6": 2, "7 to 18": 7}, "modes_that_carry_the_most_heat": [{"branch": 3, "at": "q = (0, 1/17, 0)", "equivalent_wavevectors": 2, "frequency_cm-1": 21, "speed_km_per_s": 4.0, "lifetime_ps": 93, "percent_of_heat": 1.9}, {"branch": 3, "at": "q = (0, 0, 1/11)", "equivalent_wavevectors": 2, "frequency_cm-1": 19, "speed_km_per_s": 4.0, "lifetime_ps": 110, "percent_of_heat": 1.8}, {"branch": 3, "at": "q = (1/11, 1/17, 0)", "equivalent_wavevectors": 4, "frequency_cm-1": 23, "speed_km_per_s": 3.7, "lifetime_ps": 54, "percent_of_heat": 1.5}, {"branch": 3, "at": "q = (1/11, 0, 1/11)", "equivalent_wavevectors": 2, "frequency_cm-1": 20, "speed_km_per_s": 3.7, "lifetime_ps": 110, "percent_of_heat": 1.5}, {"branch": 3, "at": "q = (0, 1/17, 1/11)", "equivalent_wavevectors": 4, "frequency_cm-1": 28, "speed_km_per_s": 4.0, "lifetime_ps": 45, "percent_of_heat": 1.4}, {"branch": 3, "at": "q = (1/11, 1/17, −1/11)", "equivalent_wavevectors": 4, "frequency_cm-1": 29, "speed_km_per_s": 3.8, "lifetime_ps": 54, "percent_of_heat": 1.4}, {"branch": 2, "at": "q = (1/11, 1/17, 1/11)", "equivalent_wavevectors": 4, "frequency_cm-1": 17, "speed_km_per_s": 2.2, "lifetime_ps": 99, "percent_of_heat": 0.8}, {"branch": 3, "at": "q = (1/11, 0, 0)", "equivalent_wavevectors": 2, "frequency_cm-1": 11, "speed_km_per_s": 2.1, "lifetime_ps": 160, "percent_of_heat": 0.8}], "heat_capacity_weighted_anharmonic_linewidth_percent_of_frequency": 2.0, "cubic_forces_at_classical_thermal_displacements_percent_of_harmonic": 18, "four_phonon_percent_of_heat_carrying_phonons_scattering": 6, "tunnelling_percent_of_conductivity": 2}, "ground_state": {"method": "r²SCAN+rVV10", "program": "dft", "energy_above_hull_meV_per_atom": 67, "magnetic_order": "none"}, "notes_on_the_results": {"notes": ["In r²SCAN+rVV10 the crystal has no gap, or one of under 0.1 eV. Heat that electrons carry, which is most of a good metal's, is left out, and so is their scattering of phonons. In our test, InAs, InSb and black phosphorus, whose calculated gaps are under 0.1 eV, came within 13% of their measured conductivities. Cu, TiC and θ-TaN came within 15% of the lattice's part in published calculations that have that scattering, but W was 4 times as high. Al was about 2 to 3.5 times as high as published even without it. TiN, HfN, TaC and NbC, which were checked for their high values, were 4 to 9 times as high as published lattice parts.", "The conductivity would be 6% higher without four-phonon scattering, and 4% lower in the relaxation-time approximation.", "Our own correction for the longest sound waves, which phono3py's mesh samples poorly, gives 7% of the conductivity.", "Tunnelling isn't calculated again for the mean values without four-phonon scattering, with one isotope of each element and in grains, but is held at 0.11 W/(m K).", "By the fitted force constants, the lowest optical mode at Γ is 59 cm⁻¹, with 39% of its kinetic energy on In, 35% on Se (18% on Se1 and 17% on Se2) and 26% on Sb; and the lowest mode of the waves that double the cell, at q = (1/2, 0, 0), is 23 cm⁻¹, moving the atoms mostly along c, with 54% of its kinetic energy on Se (28% on Se2 and 26% on Se1), 25% on Sb and 21% on In. Under 40 cm⁻¹ the fit can be off by tens of cm⁻¹, and can hide a weak instability.", "A separate calculation of its harmonic spectrum, by frozen waves, found no imaginary mode at its own wavevectors."]}, "run_times": {"this_property": ["Drawing of randomly displaced supercells: 1 s on 4 vCPUs (AMD EPYC).", "r²SCAN+rVV10 single point, 248 runs: from 13 s (18 atoms, 48 k-points) to 66 s (30 atoms, 42 k-points) on 16 vCPUs (AMD EPYC), summing to 90 min.", "phono3py and FourPhonon, phonon Boltzmann transport with three-phonon scattering and randomly sampled four-phonon processes, after a fit of force constants to given forces (6 atoms, 2,057 three-phonon q-points): 6.7 min on 16 vCPUs (AMD EPYC).", "Together these used 26 vCPU-hours."]}}